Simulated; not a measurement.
{"step": "Si2H6* → 2 SiH3*", "covered_by": "Me-amd*, 4 in the cell, or 2.7 a nm²", "abbreviations": {"Me-amd": "N,N'-dimethylacetamidinate, C4H9N2"}, "face": "CoSi₂(111)", "about": "Part of a network of reactions for the thermal atomic layer deposition of CoSi2 on itself. The slab was cut from the crystal at rev-vdW-DF2's lattice (a = 5.349 Å), and is 10.7 Å thick, with its lowest 50% of atoms held and Si outermost. In rev-vdW-DF2 it had the lowest surface energy of 18 endings of 9 low-index faces that aren't polar, each in its smallest cell, at chemical potentials midway between those of the film's equilibria with its two neighbouring solids. In rev-vdW-DF2's tests of this slab with Cl, CO and an adatom, a finer k-mesh than the energies' moved an energy of adsorption by up to 0.02 eV (1.6%), a wider cell (where the site was the same) by 0.01 eV (1.2%), and more held layers by 0.09 eV (7.5%), where the percentages are of those energies' mean size.", "method": "Plane-wave PAW DFT in our DFT code. rev-vdW-DF2 made the structures and vibrations, from starts that learned potentials proposed, and r²SCAN+rVV10, optB88-vdW and RPBE are single points on those structures. optB88-vdW is close kin to rev-vdW-DF2, so their agreement shows little. RPBE has no dispersion, so it binds large fragments too weakly, to the slab and to each other. A star marks what is adsorbed. Energies are electronic, with no zero-point energy unless they say so. PET-MAD ran with D3 dispersion. The slab is Co48Si96, with its lowest 72 atoms held, in a cell of 1.49 nm² by 30 Å, with a dipole correction. Its k-mesh is 2×2 shifted for structures and 3×3 shifted for energies, which are extrapolated from a Gaussian smearing of 0.2 eV. Each energy had a search for lower electronic states. rev-vdW-DF2's also tested for a magnet, and the other methods have spin only where it found one. In a bond or a structure the slab's atoms are marked (s) and the layer's (l), and z is from the slab's highest atom under the layer alone. Atoms count as bonded within 1.22 times the sum of their covalent radii plus 0.1 Å, and hollows of different stacking aren't told apart. Wavenumbers are with the slab held still, so by the reduced mass the stretch of a bond to one of its atoms is too low, by up to about half where that atom is much the lighter. The layer is held still too, so the stretch of a heavy atom's bond to one of its light atoms can be several times too low. The layer's copies are spectators, and whatever the equation names is added to them. Every structure has that same count, which stay whole on the slab but are arranged anew, and its energy is taken against the layer alone, as its own search arranged it, which needn't be the lowest way. What is added can squeeze the spectators into the rest of a small cell, which can cost more than on a wide face at this coverage. Only a metal atom that is added, bare or in a complex, may bond to spectators, and not if one of its ligands is their like. Any other bond to one counts as another species, and so as another step. Whether such a layer would form, or last at a process's temperature, isn't tested here. Each reactant and product is at its lowest found, in a cell of its own with the whole layer. But Si2H6* was sought by landing the free molecule, so a lower form may lie behind a barrier. A path may pass through such a form, and the values still count from the given one.", "the_layer_alone_in_rev-vdW-DF2": {"copies_by_their_bonds": {"N to 1 Co; N to 1 Si": 3, "N to 1 Co and 1 Si; N to 1 Si": 1}}, "search": "The learned potential PET-MAD began 18 scans and 40 guesses with the bonds half made, tried tops in 80 further arrangements of the spectators, and refined the lowest. Another search began from a low pose of Si2H6* that DFT had relaxed. DFT tried only the lowest few paths, and a lower one may exist. Moves between sites, of the spectators too, are taken to be faster than the step.", "known_errors": ["Against 15 barriers of small molecules on Ru, Rh, Ir and NiAl, derived from measurements (three are those of functionals that match molecular beams, one of them RPBE), the mean absolute error was 0.41 eV (46% of the mean size) in rev-vdW-DF2, 0.50 (55%) in r²SCAN+rVV10, 0.35 (39%) in optB88-vdW and 0.16 (18%) in RPBE. On average rev-vdW-DF2 put the 7 from the gas 0.56 eV (77%) too low, the 5 splittings on the surface 0.29 eV (31%) too low and the 3 recombinations 0.28 eV (22%) too high. In rev-vdW-DF2, 29 differences between them of over 0.2 eV (0.87 on average) were 58% off, and 86% had the right sign. So rev-vdW-DF2 missed our pass mark (0.2 eV and 25%, with differences under 50% off and 85% right in sign). RPBE met it. Trends between faces are barely tested. No measured case had a halogen, a precursor or a large ligand, or was on Mo or a silicide.", "That check is of clean faces. Among spectators only two values were checked, water's binding among O on Ru and CO's barrier to burning among O on Rh (with 0.44 of a layer, against the measured 0.5), and the mean absolute error was 0.18 eV (20% of the mean size) in rev-vdW-DF2, 0.33 (37%) in r²SCAN+rVV10, 0.18 (21%) in optB88-vdW and 0.27 (30%) in RPBE. These are too few for a pass.", "A lower arrangement may exist. A fragment that is no step's reactant has seldom had such a start.", "Of 161 random states and tops on covered faces, a search twice as long from another seed found one lower by over 0.1 eV for 29 (18%), by 1.12 eV at most, and only a higher one for 25. It found one for 1 of the 2 that had none.", "In 14 random cases with no spin in the narrower cells, VASP's r²SCAN+rVV10 gave the saddles' heights over their two ends within 0.008 eV of this program's on average (1.0% of their mean size), and 0.04 eV at worst."], "outcome": "On the lowest proposed path DFT found no saddle, and its products relaxed straight back to the reactants. The path may rise further, so the barrier is a lower bound for it. The top is no stationary point: DFT relaxed it with its reacting coordinates held where PET-MAD's path was highest, and with springs on any other bond within the adsorbate that was about to part.", "top_above_the_reactants_eV": {"covered": {"rev-vdW-DF2": 0.97, "r²SCAN+rVV10": 1.01, "optB88-vdW": 0.99, "RPBE": 1.34, "range": "0.37 eV, 34% of their mean size (0.04 eV without RPBE)"}, "clean": {"rev-vdW-DF2": 0.75, "r²SCAN+rVV10": 0.72, "optB88-vdW": 0.87, "RPBE": 0.98}}, "top_above_the_free_molecule_eV": {"covered": {"rev-vdW-DF2": 0.34, "r²SCAN+rVV10": 0.57, "optB88-vdW": 0.09, "RPBE": 1.19, "range": "1.10 eV, 201% of their mean size (0.48 eV without RPBE)", "signs": "agree"}, "clean": {"rev-vdW-DF2": 0.4, "r²SCAN+rVV10": 0.39, "optB88-vdW": 0.44, "RPBE": 1.17}}, "top_above_the_products_eV": {"covered": {"rev-vdW-DF2": 2.64, "r²SCAN+rVV10": 2.87, "optB88-vdW": 2.54, "RPBE": 2.16, "range": "0.71 eV, 28% of their mean size (0.33 eV without RPBE)"}, "clean": {"rev-vdW-DF2": 2.27, "r²SCAN+rVV10": 2.54, "optB88-vdW": 2.19, "RPBE": 2.21}}, "reaction_energy_eV": {"covered": {"r²SCAN+rVV10": -1.86, "optB88-vdW": -1.55, "RPBE": -0.82, "signs": "agree"}, "clean": {"rev-vdW-DF2": -1.53, "r²SCAN+rVV10": -1.82, "optB88-vdW": -1.32, "RPBE": -1.23}}, "rates": {"about": "By transition-state theory, at kT/h over the highest in free energy of the top and the two sides, with no tunnelling, diffusion or count of equivalent paths. Where two fragments meet, a constant is per site, and is to be multiplied by both coverages. The adsorbate's atoms vibrate harmonically on a rigid slab, with imaginary modes and those under 50 cm⁻¹ raised to that, which understates the entropy of what is loosely bound. They leave out the layer's own vibrations and the entropy of its arrangements.", "°C": [200, 300, 400], "forward": {"rev-vdW-DF2_zero_point_change_to_the_top_eV": -0.09, "rev-vdW-DF2_prefactor_over_the_top_at_300_°C_per_s": "2.3e+12", "log10_rate_constant_per_s": {"rev-vdW-DF2": [2.8, 4.6, 5.8], "r²SCAN+rVV10": [2.4, 4.2, 5.5], "optB88-vdW": [2.7, 4.4, 5.6], "RPBE": [-1.1, 1.3, 3.0], "range": [3.9, 3.3, 2.8], "range_without_RPBE": [0.4, 0.4, 0.3]}}, "backward": {"rev-vdW-DF2_zero_point_change_to_the_top_eV": -0.09, "rev-vdW-DF2_prefactor_over_the_top_at_300_°C_per_s": "3.5e+14", "log10_rate_constant_per_s": {"rev-vdW-DF2": [-12.8, -7.9, -4.5], "r²SCAN+rVV10": [-15.2, -9.9, -6.2], "optB88-vdW": [-11.7, -7.0, -3.7], "RPBE": [-7.6, -3.7, -0.9], "range": [7.6, 6.2, 5.3], "range_without_RPBE": [3.5, 2.9, 2.5]}}, "from_the_gas": {"about": "Of an ideal gas that is trapped at every collision, and then either leaves or takes this step, on 15 sites a nm². It assumes a free way to where the path begins, which may be a ready hole in the layer, so the real chance may be orders of magnitude lower.", "collisions_per_site_and_s_at_10_Pa": [10000.0, 9300.0, 8600.0], "log10_chance_per_collision_if_the_way_in_is_free": {"rev-vdW-DF2": [-5.9, -5.2, -4.6], "r²SCAN+rVV10": [-8.3, -7.1, -6.3], "optB88-vdW": [-3.2, -2.9, -2.7], "RPBE": [-15.0, -12.7, -11.0], "range": [11.8, 9.8, 8.3], "range_without_RPBE": [5.1, 4.2, 3.6]}}}, "in_rev-vdW-DF2": {"apart": {"Si2H6*": "it lies clear of the slab", "SiH3*": "Si to 1 Co and 2 Si"}, "along_the_path": {"before": {"eV_against_the_top_on_the_structures_mesh": -0.92, "parting_Si1–Si5_Å": 2.35, "bonded": "it lies clear of the slab"}, "top": {"eV_against_the_top_on_the_structures_mesh": 0.0, "parting_Si1–Si5_Å": 3.58, "bonded": "Si to 1 Si"}}, "at_the_top": {"bonds_to_the_slab_Å": {"Si5–Si(s)": [2.39]}, "own_bonds_Å": {"Si1–H2": 1.51, "Si1–H3": 1.52, "Si1–H4": 1.52, "Si5–H6": 1.51, "Si5–H7": 1.49, "Si5–H8": 1.49}, "bader_charge_e": -0.4, "bader_charges_e": {"Si1": 1.66, "H2": -0.67, "H3": -0.67, "H4": -0.67, "Si5": 1.93, "H6": -0.66, "H7": -0.65, "H8": -0.66}, "work_function_eV": {"the_layer_alone": 2.41, "with_it": 3.61}, "moment_of_the_cell_μB": 0.55, "wavenumbers_cm-1": "27i 30 59 90 104 125 130 194 244 290 491 521 696 746 884 888 908 918 1970 1999 2032 2051 2146 2197", "to_the_nearest_spectators_Å": ["H4–H(l) 2.49", "H8–C(l) 2.54", "Si5–H(l) 2.84"], "structure_Å": "Si1 0.00 0.00 5.16; H2 -0.10 0.59 6.56; H3 0.01 -1.50 5.43; H4 -1.41 0.20 4.62; Si5 1.63 1.17 2.20; H6 2.07 2.17 3.24; H7 0.17 0.91 2.35; H8 2.36 -0.10 2.44; Si(s) 2.00 1.93 -0.03; H(l) -3.21 -0.90 3.31; C(l) 4.76 -0.93 2.42; H(l) -0.03 3.47 2.19"}}, "notes": ["Some of the clean face's values are from a cell of another width.", "The top's structure and vibrations were found without spin. Its single point has spin, which lowers it by 0.02 eV in rev-vdW-DF2."], "run_times": ["a search for a fragment's layers with the learned potential PET-MAD (249 atoms): 7,604 s on 16 vCPUs (AMD EPYC).", "anneals by molecular dynamics, and relaxations with a learned potential, and not DFT (204 atoms): 134 s on one shared H100.", "relaxations with a learned potential, and not DFT (204 atoms): 2 s on one shared H100.", "rev-vdW-DF2 relaxation of a slab in our DFT code, 5 runs (204 atoms): 276 to 642 s each on 16 vCPUs (AMD EPYC, Intel Xeon).", "rev-vdW-DF2 single point on a slab in our DFT code, with a search for lower electronic states, 3 runs (204 to 212 atoms): 492 to 800 s each on 32 vCPUs (Intel Xeon).", "a search for a fragment's poses with the learned potential PET-MAD (152 atoms): 424 s on 16 vCPUs (AMD EPYC).", "a search for a step's saddles with the learned potential PET-MAD, 3 runs (152 to 212 atoms): 3,496 to 7,442 s each on 16 vCPUs (Intel Xeon).", "a search for a fragment's poses among spectators with the learned potential PET-MAD (212 atoms): 1,272 s on 16 vCPUs (AMD EPYC).", "rev-vdW-DF2 search for a saddle and its ends in our DFT code, with the learned potential PET-MAD choosing the steps, 2 runs (212 atoms): 4,404 to 6,836 s each on 16 vCPUs (Intel Xeon).", "r²SCAN+rVV10 single point on a slab in our DFT code, with a search for lower electronic states, 3 runs (204 to 212 atoms): 241 to 687 s each on 32 vCPUs (Intel Xeon).", "optB88-vdW single point on a slab in our DFT code, with a search for lower electronic states, 3 runs (204 to 212 atoms): 76 to 785 s each on 32 vCPUs (AMD EPYC, Intel Xeon).", "RPBE single point on a slab in our DFT code, with a search for lower electronic states, 3 runs (204 to 212 atoms): 64 to 437 s each on 32 vCPUs (AMD EPYC, Intel Xeon).", "rev-vdW-DF2 single point on a slab in our DFT code, with a search for lower electronic states, 2 runs (204 atoms): 82 to 116 s each on 16 vCPUs (Intel Xeon).", "rev-vdW-DF2 force constants of an adsorbate by finite differences in our DFT code, 2 runs (212 atoms): 936 to 1,310 s each on 16 vCPUs (Intel Xeon)."]}